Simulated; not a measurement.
{"formula": "BaAu5In", "space_group": "R-3m", "property": "Mössbauer parameters", "of": {"nucleus": "197Au"}, "method": {"name": "r²SCAN", "program": "dft", "known_error": "Those of linear gold(I) were 11 to 38% too small, and those of square-planar gold(III) up to 1.9 mm/s off, most of all where the measured one is near zero."}, "notes": ["Spin–orbit coupling is left out, which can move the gradients at and beside Au and In. In our tests it moved some heavy elements' by next to nothing, and Bi's in Bi₂Se₃ by over half.", "The line was fitted to shifts from −1.47 to +2.45 mm/s, so one outside that range may be further off."], "values": {"sites": {"Au1": {"isomer_shift_mm_per_s": null, "quadrupole_splitting_mm_per_s": -2.65, "Vzz_1e21_V_per_m2": -25.0, "asymmetry": 0, "Vzz_axis": "along c"}, "Au2": {"isomer_shift_mm_per_s": null, "quadrupole_splitting_mm_per_s": -2.92, "Vzz_1e21_V_per_m2": -27.5, "asymmetry": 0, "Vzz_axis": "along c (towards a neighbouring In)"}, "Au3": {"isomer_shift_mm_per_s": null, "quadrupole_splitting_mm_per_s": -1.94, "Vzz_1e21_V_per_m2": -17.3, "asymmetry": 0.6, "Vzz_axis": "at right angles to c"}}}, "structure": {"cell": {"a": 5.657, "c": 33.327}, "sites": [["Ba", "3a", 0, 0, 0], ["Ba", "3b", 0, 0, 0.5], ["Au", "6c", 0, 0, 0.166], ["Au", "6c", 0, 0, 0.3124], ["Au", "18h", 0.1666, 0.8334, 0.7604], ["In", "6c", 0, 0, 0.393]], "relaxed_in": "r²SCAN", "starting_structure": "a calculated one, made by putting other elements into a structure from the Materials Project or the Crystallography Open Database and relaxing it with the learned potential PET-OMat"}, "ground_state": {"method": "r²SCAN", "program": "dft", "energy_above_hull_meV_per_atom": 9, "magnetic_order": "none"}, "notes_on_the_results": {"notes": ["The parameters are for atoms at rest. Velocities are for the γ ray of 77.3 keV. The splitting has the sign of eQVzz, for the ground level's tabulated quadrupole moment Q of +547 mb (Stone, IAEA, INDC(NDS)-0833, 2021). A site's number counts its element's sites in the structure's order.", "At Au1 the isomer shift comes out as +3.23 mm/s.", "At Au2 the isomer shift comes out as +4.46 mm/s.", "At Au3 the isomer shift comes out as +1.01 mm/s.", "By Löwdin's projections in the DFT code, Au1's d orbitals hold 9.76 electrons, and dxy + dx²−y² − (dxz + dyz)/2 − dz² is +0.01, with z along the axis of Vzz; Au2's d orbitals hold 9.71 electrons, and dxy + dx²−y² − (dxz + dyz)/2 − dz² is +0.06, with z along the axis of Vzz; Au3's d orbitals hold 9.71 electrons, and dxy + dx²−y² − (dxz + dyz)/2 − dz² is +0.02, with z along the axis of Vzz. These counts move charge from anions to cations, so they compare only between sites with like neighbours, and to about 0.03 electron. A positive imbalance makes Vzz more positive, but uneven p orbitals, which aren't counted, often outweigh it.", "The isomer shift is against a source in Pt, from the density at the nucleus by a straight line that is fitted to the measured shifts of 12 sites. It misses those by nearly a fifth of their range, so the shift isn't given as a value."]}, "run_times": {"this_property": ["r²SCAN single point with electric field gradients (14 atoms, 722 k-points): 2.7 min on 4 vCPUs (Intel Xeon).", "r²SCAN single point with electric field gradients on a coarser k-mesh as a check (14 atoms, 392 k-points): 16 s on 4 vCPUs (AMD EPYC).", "r²SCAN single point (14 atoms, 392 k-points): 19 s on 16 vCPUs (AMD EPYC).", "Together these used 17 vCPU-minutes."]}}